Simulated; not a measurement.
{"formula": "YFe4P12", "space_group": "Im-3", "property": "vacancy", "of": {"defect": "P vacancy", "charge": 0}, "method": {"name": "r²SCAN supercell, relaxed in a fixed cell", "program": "dft", "known_error": "In 25 pure metals the vacancy's energy was 0.3 eV from the measured one on average and up to 1.1 eV off; no alloy or metallic compound was checked, and of magnetic compounds only two oxides, whose O vacancies were 0.3 and 0.9 eV too high."}, "notes": ["It is in a supercell of 68 atoms that repeats every 11.0 Å.", "In the compound the chemical potential of P is at most its element's, and wherever it is lower, the vacancy costs less by as much.", "The remaining notes are on the crystal's structure and ground state.", "r²SCAN puts the magnetic metals Cr, Fe and Co too low in energy beside many of their compounds, so one that has been made can seem unstable, most of all where that element is among its competing phases."], "structure": {"cell": {"a": 7.757}, "sites": [["Y", "2a", 0, 0, 0], ["Fe", "8c", 0.25, 0.25, 0.25], ["P", "24g", 0, 0.1499, 0.3521]], "relaxed_in": "r²SCAN", "starting_structure": "a calculated one from the Materials Cloud three-dimensional crystals database, as copied in the data set Massive Atomic Diversity"}, "values": {"formation_energy_with_its_atom_put_in_its_element_eV": 2.54, "the_same_with_no_atom_moved_eV": 3.19, "element_as": "black P (space group Cmce; measured enthalpies usually start from red P or else from white P, which lies higher)", "change_of_net_moment_muB": 0.0}, "ground_state": {"method": "r²SCAN", "program": "dft", "energy_above_hull_meV_per_atom": 31, "magnetic_order": "none"}, "notes_on_the_results": {"notes": ["Relaxing moves the nearest atoms: 2 Fe by 0.09 Å outwards; 2 P by 0.24 Å outwards on average.", "A learned potential (PET-OMat) gave DFT its first guess, and found no other low minimum by pushing the atoms around this vacancy."]}, "run_times": {"this_property": ["The learned potential PET-OMat, relaxations of a supercell with a vacancy (67 atoms, 1 defect position): 27 s on 16 vCPUs (AMD EPYC).", "r²SCAN relaxation in a fixed cell, 2 runs (16 k-points): 53 s (68 atoms, 4 steps) and 57 s (67 atoms, 8 steps) on 16 vCPUs (Intel Xeon).", "r²SCAN single point, 5 runs: from 9 s (17 atoms, 864 k-points) to 4.5 min (67 atoms, 6×6×6 k-mesh) on 16 vCPUs (Intel Xeon), summing to 8.6 min.", "r²SCAN single point (17 atoms, 4×4×4 k-mesh): 6 s on 4 vCPUs (Intel Xeon).", "Together these used 2.9 vCPU-hours.", "Its runs, timed or not, include those on the perfect crystal, but not any shared ones behind its element's energy."]}}